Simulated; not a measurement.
{"formula": "AgCu2TaSe4", "space_group": "P-42m", "property": "point defect", "of": {"defect": "Cu on Ag's site"}, "method": {"name": "HSE06 supercell at one k-point, with the atoms held where r²SCAN+rVV10 left them after a search in PBEsol, and corrected for its size", "program": "VASP 6.6.1, with our DFT code for the band gap and the permittivities, and pydefect 0.10.1 for the correction"}, "notes": ["Charges from +2 to −2 were calculated, in a supercell of 48 atoms whose images lie 10.0 Å apart. There, at one mean-value k-point, away from Γ, VASP relaxed 15 defect structures with PBEsol, and then, with r²SCAN+rVV10, the best at each charge that the defect held. A relaxation stops, often at its first step in the second functional, once it is predicted to gain under 4 meV more in the first or 8 meV in the second, and that gain is counted. One that runs out of steps may have up to 50 meV left. The size correction (after Kumagai and Oba) uses a static permittivity of 6.1 to 6.7 by axis.", "VASP then ran HSE06 on one of the defect's structures and on the perfect cell, with the atoms held. Those are the states that were stable in r²SCAN or might become so, with any other spin that lay lowest in PBEsol but that neither of the two could hold, and the hybrid hasn't tested any other charge. The valence-band top is the perfect cell's highest level, moved by r²SCAN's step from its k-point to the true top, and the gap of 2.3 eV is HSE06's by our DFT code. These values leave out spin–orbit coupling, which narrows the ground state's gap by 0.03 eV.", "Where Cu has a partly filled d or f shell, its levels are less sure, since its structures and spins come from semilocal functionals, and a hybrid too can misplace such a shell.", "An electron that might trap itself beside it wasn't sought. Only the nearest neighbours are listed, so longer bonds may be left out.", "The remaining notes are on the crystal's structure and ground state.", "r²SCAN+rVV10 puts Cu's and Ag's filled d levels too high, so such a compound's gap is typically 0.6 to 1.1 eV too narrow, and can close."], "values": {"host_band_gap_eV": 2.31, "stable_charges": [0], "transition_levels": []}, "structure": {"cell": {"a": 5.651, "c": 6.056}, "sites": [["Ag", "1a", 0, 0, 0], ["Cu", "2f", 0.5, 0, 0.5], ["Ta", "1c", 0, 0, 0.5], ["Se", "4n", 0.2555, 0.2555, 0.2748]], "relaxed_in": "r²SCAN+rVV10", "starting_structure": "a calculated one, made by putting other elements into a structure from the Materials Project or the Crystallography Open Database and relaxing it with the learned potential PET-OMat"}, "ground_state": {"method": "r²SCAN+rVV10", "program": "our DFT code", "energy_above_hull_meV_per_atom": 0, "magnetic_order": "none"}, "notes_on_the_results": {"notes": ["The defect is neutral at every Fermi level, with no level found in the gap. No positive state was found to be stable in the gap. No negative state was found to be stable in the gap.", "Counting from the valence-band top, the study from r²SCAN+rVV10's energies, in the same gap, has no level in the gap.", "At a charge of 0, it has 4 Se at 2.47 Å and 2 Ta at 2.94 Å, where Ag had 4 Se at 2.63 Å and 2 Ta at 3.03 Å."], "on_the_method": {"known_error": "This sort of defect wasn't checked systematically, but donors' levels deeper than 0.1 eV were 0.3 eV from measured ones on average, and anion vacancies' 0.5 eV."}}, "run_times": {"this_property": ["Our DFT code, r²SCAN single point, 2 runs (8 atoms): 6 s (48 k-points) and 15 s (192 k-points) on 4 vCPUs (AMD EPYC).", "Our DFT code, r²SCAN single point with band energies, 2 runs (8 atoms, 48 k-points): 6 s (bands at 13 k-points) and 16 s (bands at 41 k-points) on 4 vCPUs (AMD EPYC).", "Our DFT code, HSE06 single point with band energies (8 atoms, 54 k-points, bands at 8 k-points): 92 s on 16 vCPUs (Intel Xeon).", "Our DFT code, r²SCAN single point with band energies (8 atoms, 5×5×5 k-mesh, bands at 4 k-points): 7 s on 4 vCPUs (AMD EPYC).", "Our DFT code, r²SCAN DFPT Γ-point phonons, permittivity and Born charges with their ground state (8 atoms, 5×5×5 k-mesh, further k-points of its own for the field's response): 52 s on 16 vCPUs (Intel Xeon).", "pydefect, finite-size charge corrections, 13 runs: 2 s each on 4 vCPUs (AMD EPYC), summing to 26 s.", "Its runs, timed or not, include those on the perfect crystal, and the semilocal search for the defect's structures."]}}